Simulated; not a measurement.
{"formula": "CsNaNpTe3", "space_group": "P2_1/m", "property": "Bader charges", "method": {"name": "r²SCAN+rVV10, with Bader's analysis of the density", "program": "our DFT code", "known_error": "In our tests on over 100 crystals, our DFT code's and VASP's mean charges of an element differed by 0.01 e in the median, and by about 0.3 e at most, in perchlorates, where our DFT code's match a calculation with all the electrons."}, "notes": ["Sites are numbered by element in the order of the structure's list, and are given only where an element's atoms differ by 0.05 e or more.", "A Bader charge is not an oxidation state: in a salt it's usually smaller, and in an alloy it also counts how the atoms share the space.", "Our own script averages the atoms' charges, and gives any maximum of the density on a bond between two like atoms of a non-metal or metalloid to those atoms.", "The values leave out spin–orbit coupling.", "The remaining notes are on the crystal's structure and ground state.", "A partly filled 5f shell has several states in r²SCAN, and a calculation can end in one that is up to 0.1 eV per atom above the lowest, with another gap and another ranking of the magnetic orders.", "The ground state's moments on neptunium are the spins alone, without the orbital moments that spin–orbit coupling brings. The real moments on neptunium, and their order, may be quite different, or they may vanish.", "With moments on an open 5f shell, the gap in r²SCAN+rVV10 was typically one to two thirds of HSE06's in our tests, both without spin–orbit coupling, which may narrow them.", "r²SCAN+rVV10 can choose the wrong magnetic order, or give one to a crystal that really has none."], "caution": "The crystal's structure or ground state is in some doubt; see the notes after the results.", "values": {"mean_charges_e": {"Cs": 0.79, "Na": 0.8, "Np": 1.71, "Te": -1.1}, "charges_of_unlike_sites_e": {"Te1": -1.1, "Te2": -0.96, "Te3": -1.24}, "mean_basin_volumes_Å3": {"Cs": 41.8, "Na": 10.2, "Np": 23.0, "Te": 52.2}}, "structure": {"cell": {"a": 9.654, "b": 4.668, "c": 11.012, "beta": 108.1}, "sites": [["Cs", "2e", 0.2337, 0.25, 0.2717], ["Na", "2e", 0.0712, 0.25, 0.6025], ["Np", "2e", 0.6818, 0.25, 0.1453], ["Te", "2e", 0.1199, 0.25, 0.8842], ["Te", "2e", 0.532, 0.25, 0.8554], ["Te", "2e", 0.749, 0.25, 0.431]], "relaxed_in": "r²SCAN+rVV10", "starting_structure": "a calculated one from the Alexandria database"}, "ground_state": {"method": "r²SCAN+rVV10", "program": "our DFT code", "energy_above_hull_meV_per_atom": 98, "magnetic_order": "antiferromagnetic", "kind_of_order_is_decided_in_this_method": false}, "notes_on_the_results": {"notes": ["The remaining notes are on the crystal's structure and ground state.", "The magnetic order is undecided, since the states that were compared may fill their orbitals differently.", "An earlier run with moments ended about 22 meV per atom below the ground state that is given, in a state of the electrons that the final runs didn't find again. So the crystal's energy is probably too high by about that, and the differences between its magnetic orders are in doubt.", "The ground state's band edges weren't searched for again with spin–orbit coupling, so its gap with that may be too wide."]}, "run_times": {"this_property": ["Our DFT code, r²SCAN+rVV10 single point with Bader charges, with its SCF unconverged (24 atoms, 96 k-points, spin-polarised): 25 min on 16 vCPUs (Intel Xeon).", "Our DFT code, r²SCAN+rVV10 single point with Bader charges (24 atoms, 96 k-points, spin-polarised): 46 min on 32 vCPUs (Intel Xeon).", "Together these used 31 vCPU-hours."]}}